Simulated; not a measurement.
{"fragment": "CH3CH2CH2CH", "formula": "C4H8", "face": "Al₃Sc(111)", "about": "Part of a network of reactions for the thermal atomic layer deposition of Al3Sc on itself. The slab was cut from the crystal at rev-vdW-DF2's lattice (a = 4.094 Å), and is 7.3 Å thick, with its lowest 50% of atoms held and Al and Sc outermost. In rev-vdW-DF2 it had the lowest surface energy of 9 endings of 5 low-index faces that aren't polar, each in its smallest cell, at chemical potentials midway between those of the film's equilibria with its two neighbouring solids. In rev-vdW-DF2's tests of this slab with Cl, CO and an adatom, a finer k-mesh than the energies' moved an energy of adsorption by up to 0.03 eV (2.3%), a wider cell (where the site was the same) by 0.04 eV (2.8%), and more held layers by 0.11 eV (7.6%), where the percentages are of those energies' mean size.", "method": "Plane-wave PAW DFT. rev-vdW-DF2 made the structures and vibrations, from starts that learned potentials proposed, and r²SCAN+rVV10, optB88-vdW and RPBE are single points on those structures. optB88-vdW is close kin to rev-vdW-DF2, so their agreement shows little, and RPBE has no dispersion, so it binds large fragments too weakly. A star marks what is adsorbed. Each fragment is alone in its cell on a clean face, where a film that grows is crowded and rough. Energies are electronic, with no zero-point energy unless they say so. The slab is Al48Sc16, with its lowest 32 atoms held, in a cell of 1.16 nm² by 25 Å, with a dipole correction. Its k-mesh is 2×2 shifted for structures and 3×3 shifted for energies, which are extrapolated from a Gaussian smearing of 0.2 eV. Each energy had a search for lower electronic states. rev-vdW-DF2's also tested for a magnet, and the other methods have spin only where it found one. Free molecules and solids were relaxed in rev-vdW-DF2 too, in cells and meshes of their own, and each method has one cutoff for them and the slab. Atoms count as bonded within 1.22 times the sum of their covalent radii plus 0.1 Å, and hollows of different stacking aren't told apart. Wavenumbers are with the slab held still, so by the reduced mass the stretch of a bond to one of its atoms is too low, by up to about half where that atom is much the lighter.", "search": "The learned potential PET-MAD relaxed 112 starts, which were made by docking it at random sites. It then tried 64 changes to the lowest. Another learned potential relaxed 144 more starts. DFT relaxed 5 of the proposed structures.", "known_errors": ["Against 9 binding energies of H, O and small molecules on Ru, Rh and Ir, derived from measurements, the mean absolute error was 0.33 eV (29% of the mean size) in rev-vdW-DF2, 0.49 (43%) in r²SCAN+rVV10, 0.33 (29%) in optB88-vdW and 0.29 (25%) in RPBE. In rev-vdW-DF2, all of them were too strong. RPBE's error is mostly that of NH₃ and two alkanes, which it binds too weakly or not at all. In rev-vdW-DF2, 7 differences between them of over 0.2 eV (0.61 on average) were 25% off, and 100% had the right sign. So rev-vdW-DF2 missed our pass mark (0.2 eV and 25%, with differences under 50% off and 85% right in sign). Trends between faces are barely tested. No measured case had a halogen, a precursor or a large ligand, or was on Mo or a compound.", "A random 75 early fragments were searched again, about three times as hard and from another seed. In rev-vdW-DF2 that found a state over 0.1 eV lower (3% of a mean formation energy) in 6 of them, by at most 0.8 eV. The larger ones among them had had about 50 to 65 starts on PET-MAD, where later ones have 112."], "first_starts_that_became_something_else_on_PET-MAD": {"CH3CH2CHCH2*": 2, "cyclo[CH(CH3)CH2CH2]*": 1}, "formation_energy_eV": {"reaction": "4 CH4(g) → CH3CH2CH2CH* + 4 H2(g)", "rev-vdW-DF2": 2.13, "r²SCAN+rVV10": 2.41, "optB88-vdW": 2.09, "RPBE": 3.38, "range": "1.29 eV, 52% of their mean size (0.32 eV without RPBE)", "signs": "agree"}, "in_rev-vdW-DF2": {"bonded": "C to 2 Al and 1 Sc; C to 1 Sc; H to 1 Sc", "bonds_to_the_slab_Å": {"C1–Al(s)": [2.11, 2.11], "C1–Sc(s)": [2.26], "C3–Sc(s)": [2.59], "H4–Sc(s)": [2.13]}, "own_bonds_Å": {"C1–C3": 1.53, "C3–C6": 1.53, "C6–C9": 1.53}, "bader_charge_e": -1.36, "bader_charges_e": {"C1": -1.35, "C3": 0.0, "C6": 0.06, "C9": 0.03}, "work_function_eV": {"clean": 4.43, "with_it": 4.03}, "d_band_centre_of_the_bonded_atoms_when_clean_eV": 1.95, "largest_move_of_a_slab_atom_Å": 0.12, "wavenumbers_cm-1": "50 53 105 162 215 224 263 399 440 535 609 704 824 863 976 1013 1032 1075 1145 1223 1269 1288 1316 1364 1425 1447 1450 1482 2609 2905 2916 2918 2932 2949 2994 3012", "poses_and_their_eV_above_it_on_the_structures_mesh": [["C to 2 Al and 1 Sc; C to 1 Sc; H to 1 Sc", 0.0], ["C to 2 Al and 1 Sc; C to 1 Sc; H to 1 Sc", 0.03], ["C to 2 Al and 1 Sc; C to 1 Sc; H to 1 Sc", 0.12], ["C to 2 Al and 1 Sc; H to 1 Sc", 0.2]], "structure_Å": "C1 0.00 0.00 1.30; H2 -0.85 0.50 1.80; C3 0.92 -0.55 2.39; H4 1.85 -1.07 1.99; H5 1.36 0.29 2.97; C6 0.26 -1.55 3.34; H7 -0.23 -2.34 2.74; H8 -0.55 -1.03 3.88; C9 1.24 -2.17 4.32; H10 0.74 -2.87 5.00; H11 2.02 -2.73 3.78; H12 1.74 -1.41 4.93; Sc(s) 1.53 -0.88 -0.11; Al(s) -1.32 -1.03 0.01; Al(s) 0.24 1.65 0.01"}, "run_times": ["a search for a fragment's poses with the learned potential PET-MAD (76 atoms): 563 s on 16 vCPUs (AMD EPYC).", "relaxations with a learned potential, and not DFT (76 atoms): 26 s on one shared H100.", "rev-vdW-DF2 relaxation of a slab, 6 runs (64 to 76 atoms): 17 to 184 s each on 16 vCPUs (AMD EPYC).", "rev-vdW-DF2 single point on a slab, with a search for lower electronic states, 3 runs (64 to 76 atoms): 14 to 132 s each on 16 vCPUs (AMD EPYC).", "r²SCAN+rVV10 single point on a slab, with a search for lower electronic states, 2 runs (64 to 76 atoms): 59 to 94 s each on 16 vCPUs (AMD EPYC).", "optB88-vdW single point on a slab, with a search for lower electronic states, 2 runs (64 to 76 atoms): 23 to 49 s each on 16 vCPUs (AMD EPYC).", "RPBE single point on a slab, with a search for lower electronic states, 2 runs (64 to 76 atoms): 12 to 31 s each on 16 vCPUs (AMD EPYC).", "rev-vdW-DF2 force constants of an adsorbate by finite differences in the DFT code, 2 runs (76 atoms): 360 to 379 s each on 16 vCPUs (AMD EPYC, Intel Xeon)."]}